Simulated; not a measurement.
{"formula": "Cd3BeS4", "space_group": "P-43m", "property": "relaxed structure and formation energy", "method": {"name": "r²SCAN", "program": "dft", "known_error": "On compounds other than oxides and halides in our tests, it missed measured formation enthalpies by 0.06 eV per atom and volumes by 1.6% on average. Its competing phases and elements may have used one too. Put on one zero, their energies agreed within 0.13 meV per atom in nine of ten, but about one magnetic run in fifty ended in another state."}, "notes": ["A learned potential took the relaxation's first steps, and DFT finished it. No distortion of lower symmetry was looked for, except any that an order of spins or orbitals brings, so the crystal may be unstable against one.", "The hull is built from a list of measured and predicted phases of these elements, in the same method. Most of those were relaxed by a learned potential and then loosely by DFT, which in a few left the potential's cell as it was.", "The formation energy is relative to hcp Cd, hcp Be and orthorhombic S₈.", "Our list of phases has no other structure of this formula, so none was compared.", "The gap in r²SCAN is typically 20 to 30% too narrow, by our tests."], "values": {"formation_energy_eV_per_atom": -0.862, "energy_above_hull_meV_per_atom": 51, "cohesive_energy_eV_per_atom": 3.21, "band_gap_eV": 2.17, "gap_is_direct": false, "least_direct_gap_eV": 2.2, "density_g_per_cm3": 4.45, "volume_Å3_per_atom": 22.13, "magnetic_order": "none", "dimensions_of_bonding": 3, "is_polar": false, "nearest_neighbours_Å": {"Be–S": 2.16, "Cd–S": 2.54}, "neighbours": {"Cd": "4 S at 2.54 Å [CdS₄ tetrahedron, angles 104 to 121°]", "Be": "4 S at 2.16 Å [BeS₄ tetrahedron]", "S": "1 Be at 2.16 Å and 3 Cd at 2.54 Å"}, "shortest_distances_of_other_pairs_Å": {"Cd–Cd": 3.97, "Cd–Be": 3.97}, "lowest_mixture_of_other_formulas": [{"formula": "CdS", "space_group": "P6_3mc", "share_of_atoms": 0.75, "formation_energy_eV_per_atom": -0.81, "structure_is_from": "the Materials Project"}, {"formula": "BeS", "space_group": "F-43m", "share_of_atoms": 0.25, "formation_energy_eV_per_atom": -1.222, "structure_is_from": "the Materials Project"}], "energy_above_that_mixture_meV_per_atom": 51}, "structure": {"cell": {"a": 5.616}, "sites": [["Cd", "3c", 0, 0.5, 0.5], ["Be", "1a", 0, 0, 0], ["S", "4e", 0.2216, 0.2216, 0.2216]], "relaxed_in": "r²SCAN", "before_relaxation": {"source": "a calculated one from the Alexandria database", "space_group": "P-43m", "cell": {"a": 5.651}, "sites": [["Cd", "3c", 0, 0.5, 0.5], ["Be", "1a", 0, 0, 0], ["S", "4e", 0.2204, 0.2204, 0.2204]]}}, "notes_on_the_results": {"notes": ["Through its 4 S, Cd shares corners with 8 Cd (Cd–S–Cd 103°) and 4 Be. Through its 4 S, Be shares corners with 12 Cd.", "The relaxed crystal is itself among the listed phases, one built by analogy.", "No moments survive from a start with parallel spins.", "The band gap is indirect, from M to Γ. The least direct gap lies at Γ."]}, "run_times": {"relaxation_and_ground_state": ["The learned potential PET-MAD, first guess at the structure, which DFT may not use (8 atoms): 10 s on 4 vCPUs (Intel Xeon).", "r²SCAN single point, 2 runs (8 atoms): 6 s (54 k-points, spin-polarised) and 8 s (256 k-points) on 4 vCPUs (AMD EPYC).", "r²SCAN relaxation (8 atoms, 54 k-points, 5 steps): 7 s on 4 vCPUs (AMD EPYC).", "r²SCAN single point with band energies, 2 runs (8 atoms, 54 k-points): 5 s (bands at 15 k-points) and 11 s (bands at 36 k-points) on 4 vCPUs (AMD EPYC).", "Together these used 3.1 vCPU-minutes."]}}